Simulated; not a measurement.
{"formula": "BiSbF8", "space_group": "P2_1/m", "property": "Seebeck coefficient against doping and temperature", "of": {"carriers": "electrons"}, "method": {"name": "Boltzmann equation at a constant relaxation time, on HSE06's bands with spin–orbit coupling, as our own script fitted them to its levels and r²SCAN's", "program": "The DFT code and BoltzTraP2 26.3.1", "known_error": "In our only tests with gaps over 1 eV in r²SCAN, on three oxides and TiCoSb, whose gaps reach 2.2 eV, it fell short of all 14 measured coefficients, typically by a third."}, "notes": ["BoltzTraP2 interpolated the bands from 349 k-points that symmetry leaves distinct, and misses further points near the edges by about 1 meV.", "Each mass is that of one parabolic band with as many electrons and the same conductivity or Seebeck coefficient.", "The values without an axis are for grains of all orientations side by side. In so low a symmetry the axes are the conductivity's principal ones, which are found anew at each doping and temperature.", "While one sign of carrier conducts, the coefficient depends on how the relaxation time changes with energy, and not on its length. The second set of values has scattering in proportion to the density of states, which in doped crystals missed measurements by more, nearly always falling short, and sometimes had the wrong sign.", "The highest power factor is sought among the dopings of 10¹⁷ to 10²¹ per cm³ that give the coefficient the carriers' own sign, and leave the Fermi level within 0.5 eV of the gap.", "Doping only moves the Fermi level in the static crystal's bands, which is crude at 10²¹ per cm³. Phonon drag and polarons are left out, and whether the crystal can be so doped or so heated isn't calculated.", "The remaining notes are on the crystal's structure and ground state.", "Without spin–orbit coupling, the gap in r²SCAN+rVV10 of a compound of Pb, Bi or Po can be far wider than the real one, as it is in PbTe and Bi₂Te₃.", "With spin–orbit coupling a gap in r²SCAN+rVV10 is usually too narrow, so it needn't be nearer the real one than the gap without."], "values": {"net_doping_per_cm3": [1e+18, 1e+19, 1e+20, 1e+21], "seebeck_coefficient_microvolt_per_K": {"300 K": [-486, -291, -120, -34], "600 K": [-582, -384, -198, -66], "900 K": [-640, -442, -250, -92]}, "seebeck_coefficient_with_scattering_by_density_of_states_microvolt_per_K": {"300 K": [-431, -238, -77, 0], "600 K": [-519, -322, -136, -9], "900 K": [-571, -373, -181, -31]}, "seebeck_coefficient_by_axis_microvolt_per_K": {"best conducting": {"300 K": [-488, -293, -122, -35], "600 K": [-586, -389, -202, -65], "900 K": [-644, -446, -253, -91]}, "second": {"300 K": [-487, -292, -122, -43], "600 K": [-588, -391, -205, -78], "900 K": [-651, -453, -262, -103]}, "third": {"300 K": [-478, -282, -108, 12], "600 K": [-557, -359, -168, -19], "900 K": [-603, -405, -211, -58]}}, "conductivity_over_relaxation_time_1e18_per_ohm_m_s": {"300 K": [0.031, 0.31, 2.9, 20], "600 K": [0.028, 0.28, 2.7, 19], "900 K": [0.024, 0.24, 2.3, 17]}, "conductivity_over_relaxation_time_by_axis_1e18_per_ohm_m_s": {"best conducting": {"300 K": [0.048, 0.48, 4.6, 34], "600 K": [0.044, 0.44, 4.3, 31], "900 K": [0.039, 0.39, 3.8, 28]}, "second": {"300 K": [0.028, 0.27, 2.6, 21], "600 K": [0.025, 0.25, 2.5, 20], "900 K": [0.023, 0.23, 2.2, 18]}, "third": {"300 K": [0.017, 0.17, 1.6, 4.8], "600 K": [0.014, 0.14, 1.2, 4.7], "900 K": [0.01, 0.1, 0.95, 4.4]}}, "fermi_level_above_the_conduction_band_bottom_eV": {"300 K": [-0.08, -0.02, 0.07, 0.29], "600 K": [-0.22, -0.1, 0.04, 0.28], "900 K": [-0.39, -0.21, -0.02, 0.25]}, "conductivity_mass_in_electron_masses": {"300 K": [0.91, 0.91, 0.96, 1.4], "600 K": [1.0, 1.0, 1.1, 1.5], "900 K": [1.2, 1.2, 1.2, 1.7]}, "seebeck_mass_in_electron_masses": {"300 K": [0.94, 0.94, 0.97, 1.1], "600 K": [0.99, 0.99, 1.0, 1.1], "900 K": [1.0, 1.0, 1.1, 1.1]}, "highest_power_factor_over_relaxation_time_1e10_W_per_m_K2_s": {"300 K": 4.2, "600 K": 11, "900 K": 18}, "doping_at_that_power_factor_per_cm3": {"300 K": 9e+19, "600 K": 2e+20, "900 K": 4e+20}, "seebeck_coefficient_at_that_power_factor_microvolt_per_K": {"300 K": -129, "600 K": -140, "900 K": -156}, "gap_of_these_bands_eV": 4.94}, "structure": {"cell": {"a": 6.265, "b": 6.631, "c": 7.128, "beta": 105.08}, "sites": [["Bi", "2e", 0.0764, 0.25, 0.4198], ["Sb", "2e", 0.6901, 0.25, 0.8118], ["F", "2e", 0.446, 0.25, 0.9137], ["F", "2e", 0.506, 0.25, 0.5545], ["F", "2e", 0.8831, 0.25, 0.068], ["F", "2e", 0.9546, 0.25, 0.7208], ["F", "4f", 0.1954, 0.5309, 0.6088], ["F", "4f", 0.2868, 0.0341, 0.1986]], "relaxed_in": "r²SCAN+rVV10", "starting_structure": "a guess, made by putting other elements into another crystal's structure, and relaxing or resizing it with learned potentials"}, "ground_state": {"method": "r²SCAN+rVV10", "program": "dft", "energy_above_hull_meV_per_atom": 0, "magnetic_order": "none"}, "notes_on_the_results": {"notes": ["The bands are r²SCAN's, corrected by a fit to HSE06's own levels at 40 k-points. Near the edges the fit misses a point that is left out of it by about 1 meV, on average.", "The bands have a gap of 4.94 eV, against a gap of 4.07 eV in r²SCAN with spin–orbit coupling.", "Within 0.3 eV of their bottom, the conduction bands have minima at the zone-boundary point k = (0, 0, 0.5) (one valley). Here k is in the reciprocal axes of the conventional cell. Valleys with a barrier of under 15 meV between them count as one.", "The remaining notes are on the crystal's structure and ground state.", "The crystal's relaxation began in space group P-1 with 20 atoms in the primitive cell, and ended within 0.03 Å of the higher symmetry of space group P2_1/m.", "An estimate puts this formula's other structure higher. It rests on a stored DFT result in the DFT code's r²SCAN+D4, shifted by a fit to the scale of the DFT code's r²SCAN+rVV10. Only the shift depends on a structure that a learned potential relaxed."]}, "run_times": {"this_property": ["r²SCAN single point (20 atoms, 36 k-points): 15 s on 4 vCPUs (AMD EPYC).", "r²SCAN single point (20 atoms, 144 k-points): 10 s on 16 vCPUs (AMD EPYC).", "r²SCAN single point with band energies, 2 runs (20 atoms, 36 k-points): 9 s (bands at 37 k-points) and 14 s (bands at 101 k-points) on 16 vCPUs (AMD EPYC).", "r²SCAN+SOC single point with band energies, 8 runs (20 atoms, 36 k-points): from 16 s (bands at 7 k-points) to 58 s (bands at 78 k-points) on 16 vCPUs, summing to 5.0 min.", "Gaussian-process model of a hybrid's correction to the bands, 3 runs: 1 to 2 s each on 4 vCPUs (AMD EPYC), summing to 4 s.", "HSE06+SOC single point with band energies, 3 runs (20 atoms, 18 k-points, light settings): from 75 s (bands at 9 k-points) to 83 s (bands at 12 k-points) on 32 vCPUs, summing to 4.0 min.", "BoltzTraP2, band interpolation and Boltzmann transport (20 atoms, 4 bands, 349 irreducible k-points): 6 s on 4 vCPUs (AMD EPYC).", "BoltzTraP2, band interpolation and search for valleys (20 atoms, 4 bands, 349 irreducible k-points): 4 s on 4 vCPUs (AMD EPYC).", "Together these used 3.7 vCPU-hours."]}}